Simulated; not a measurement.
{"formula": "BaSr2Zn2Ge2", "space_group": "R-3m", "property": "orbital make-up of the electronic states", "method": {"name": "r²SCAN+rVV10, with Löwdin's projections of the states", "program": "our DFT code", "known_error": "In our tests on 61 crystals, our DFT code and VASP agreed within 0.05 eV on a centre and 1 point on a share nine times in ten, but another choice of orbitals often changes a share by 10 to 60% of itself, and typically moves a centre by 0.1 eV, or by 0.3 for an early metal's d and 0.7 for a metal's p."}, "notes": ["Our DFT code projects the states on free atoms' orbitals, made orthogonal by Löwdin's method, and our own script averages over energy, so counts and shares are approximate."], "caution": "The crystal's structure or ground state is in some doubt; see the notes after the results.", "values": {"filled_shells": null, "shares_at_the_fermi_level_percent": null}, "structure": {"cell": {"a": 4.354, "c": 38.969}, "sites": [["Ba", "3a", 0, 0, 0], ["Sr", "6c", 0, 0, 0.1182], ["Zn", "6c", 0, 0, 0.3965], ["Ge", "6c", 0, 0, 0.2702]], "relaxed_in": "r²SCAN+rVV10", "starting_structure": "a calculated one from the Alexandria database"}, "ground_state": {"method": "r²SCAN+rVV10", "program": "our DFT code", "energy_above_hull_meV_per_atom": 67, "magnetic_order": "ferromagnetic", "kind_of_order_is_decided_in_this_method": false}, "notes_on_the_results": {"notes": ["A run for this analysis departs from the ground state's: a moment differs by 0.25 μB. So one of the two isn't converged, or they are in different states. For that reason its figures, which follow, don't count as the crystal's values. Filled states per atom, of the shells that this analysis covers, with their centre, and in brackets their mean energies around the 10% and the 90% mark: Ba 5p, 6.0 electrons at −13.80 eV (−14.04 to −13.33); Zn 3d, 10.0 electrons at −7.55 eV (−7.77 to −7.24); Ge 4s, 1.7 electrons at −8.39 eV (−9.46 to −4.24); Ge 4p, 4.3 electrons at −2.11 eV (−5.11 to −0.74). Energies are from the Fermi level, and states are counted down to −17 eV. A shell may have gaps between its marks, and a little weight in a distant band can pull either one far out.", "A run for this analysis departs from the ground state's: a moment differs by 0.25 μB. So one of the two isn't converged, or they are in different states. For that reason its figures, which follow, don't count as the crystal's values. States at the Fermi level, per eV and per atom of each element: Ba 5d 0.411, Sr 4d 0.470, Zn 3d 0.003, Ge 4s 0.007 and Ge 4p 0.078. So the states there are 21% Ba 5d, 47% Sr 4d, 1% Ge 4s, 8% Ge 4p and 23% in other orbitals. The d shells of Ba and Sr are wide enough to take in part of their neighbours' states, so their shares can be too high. All the states, of both spins, per eV and atom: 0.284 at the Fermi level. Below it they average 0.406 over 0.3 eV and 0.549 over 1.5 eV, and above it 0.395 and 0.598. Within 1.5 eV of the Fermi level, and averaged over about 0.1 eV, that density is highest (0.94) at −1.40 eV, and stays above half of that from −1.68 to −0.93 eV, which reaches beyond those 1.5 eV. It is lowest (0.24) at −0.80 eV.", "The remaining notes are on the crystal's structure and ground state.", "The magnetic order is undecided, since no order with opposed spins was tried. DFT often gives a metal weak moments that the real one lacks, so this one's may not be real."]}, "run_times": {"this_property": ["Our DFT code, r²SCAN+rVV10 single point with density of states, 4 runs (7 atoms, 18×18×18 k-mesh for the density of states, spin-polarised): from 1.9 min (10×10×10 k-mesh) to 3.7 min (14×14×14 k-mesh) on 16 vCPUs (AMD EPYC), summing to 11 min.", "Of these, the runs added for the analysis of the shells (methods run: r²SCAN+rVV10) used 98 vCPU-minutes.", "Of these, the runs added for the analysis of the Fermi level (methods run: r²SCAN+rVV10) used 83 vCPU-minutes.", "A calculation may also rest on runs that weren't added for it."]}}